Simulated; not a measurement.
{"formula": "CaY4In5", "space_group": "P4/mmm", "property": "Bader charges", "method": {"name": "r²SCAN, with Bader's analysis of the density", "program": "our DFT code", "known_error": "In our tests on over 100 crystals, our DFT code's and VASP's mean charges of an element differed by 0.01 e in the median, and by about 0.3 e at most, in perchlorates, where our DFT code's match a calculation with all the electrons."}, "notes": ["A Bader charge is not an oxidation state: in a salt it's usually smaller, and in an alloy it also counts how the atoms share the space.", "Our own script averages the atoms' charges, and gives any maximum of the density on a bond between two like atoms of a non-metal or metalloid to those atoms.", "Electrons between the atoms, as in an electride, count as an atom's unless the density has a maximum there."], "caution": "The crystal's structure or ground state is in some doubt; see the notes after the results.", "structure": {"cell": {"a": 3.772, "c": 18.861}, "sites": [["Ca", "1a", 0, 0, 0], ["Y", "2g", 0, 0, 0.2019], ["Y", "2g", 0, 0, 0.401], ["In", "1d", 0.5, 0.5, 0.5], ["In", "2h", 0.5, 0.5, 0.1043], ["In", "2h", 0.5, 0.5, 0.3026]], "relaxed_in": "r²SCAN", "starting_structure": "a calculated one from the Alexandria database"}, "values": {"mean_charges_e": {"Ca": 1.3, "Y": 1.42, "In": -1.39}, "mean_basin_volumes_Å3": {"Ca": 15.3, "Y": 18.6, "In": 35.7}}, "ground_state": {"method": "r²SCAN", "program": "our DFT code", "energy_above_hull_meV_per_atom": 17, "magnetic_order": "none"}, "notes_on_the_results": {"notes": ["The remaining notes are on the crystal's structure and ground state.", "Started from a learned potential's guess instead, DFT relaxes the crystal into another form, with space group P4/mmm and 26.63 Å³ per atom, which is 5 meV per atom lower."]}, "run_times": {"this_property": ["Our DFT code, r²SCAN single point with Bader charges (10 atoms, 324 k-points): 26 s on 4 vCPUs (AMD EPYC)."]}}